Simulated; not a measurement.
{"formula": "BaSrCu2S2F2", "space_group": "P4mm", "property": "quasiparticle band gap", "method": {"name": "G₀W₀ from r²SCAN with the DFT code's correction for the incomplete basis, without phonons or spin–orbit coupling, but for the values that name the coupling", "program": "The DFT code, with the basis correction from", "known_error": "In our tests on 40 compounds of Cu, G₀W₀ from r²SCAN with the basis correction and the self-energy's diagonal alone missed 26 measured band gaps by 0.3 eV on average (by 14% in the median) and by 0.8 at worst, and was too wide in 6 and too narrow in 20. It lay from 0.19 eV below to 0.78 eV above the 14 measured optical gaps, which excitons can lower, and differed from them by 7% in the median. Spin–orbit coupling was included in those tests."}, "notes": ["For the gap with spin–orbit coupling, each band edge is moved as the coupling moves it in r²SCAN.", "Excitons absorb light below this gap: by some tens of meV in a covalent semiconductor, by up to several tenths of an eV in an oxide, and by 1 to 4 eV where molecular ions or separate groups, such as NO₂⁻ or VO₄³⁻, hold them."], "caution": "Some of these results are doubtful; see the notes after them.", "values": {"band_gap_eV": 3.18, "gap_type": "direct, or nearly so", "valence_top_at": "Γ", "conduction_bottom_at": "Γ", "least_direct_gap_eV": 3.18, "numerical_error_eV": 0.25, "quasiparticle_weight_at_valence_top": 0.73, "quasiparticle_weight_at_conduction_bottom": 0.81, "gap_between_the_same_states_in_r²SCAN_eV": 2.09, "gap_between_the_same_states_with_bare_exchange_eV": 11.4, "band_gap_with_spin_orbit_eV": 3.17, "least_direct_gap_with_spin_orbit_eV": 3.17}, "structure": {"cell": {"a": 4.012, "c": 8.879}, "sites": [["Ba", "1a", 0, 0, 0], ["Sr", "1b", 0.5, 0.5, 0.3485], ["Cu", "2c", 0.5, 0, 0.6664], ["S", "1a", 0, 0, 0.5169], ["S", "1b", 0.5, 0.5, 0.8195], ["F", "2c", 0.5, 0, 0.1887]], "relaxed_in": "r²SCAN", "starting_structure": "a calculated one from the Open Quantum Materials Database"}, "ground_state": {"method": "r²SCAN", "program": "dft", "energy_above_hull_meV_per_atom": 8, "band_gap_eV": 2.02, "magnetic_order": "none"}, "notes_on_the_results": {"notes": ["Other k-points, in another valley or along a flat band, lie so near an edge in energy that whether the gap is direct is too close to tell. Taken at face value, the valence band is 0.01 eV lower at Z than at Γ.", "In r²SCAN, G₀W₀'s two edge states lie 0.07 eV farther apart than r²SCAN's own band edges.", "On 50 k-points, with the screening and the empty bands cut off at 100 eV, G₀W₀'s gap is an unconverged 2.65 eV between the final edge states. Extrapolating the mesh, from 16 and 50 points, changes that by +0.01 eV. The DFT code's own correction for the incomplete basis, taken from two further runs on that finer mesh, one without it and one with it and with the program's own choice of bands and screening cutoff, changes it by +0.52 eV. The numerical error is about ±0.25 eV, mostly from the basis. The basis's share of that error isn't measured for this crystal, but is taken as 40% of the correction, and at least 0.25 eV.", "The compact d levels of Cu converge very slowly with the basis in GW, so where they form a band edge, the gap rests on the DFT code's correction for that basis, and may be off by a few tenths of an eV.", "Spin–orbit coupling changes r²SCAN's gap by under 0.02 eV.", "As is usual, this G₀W₀ takes only the self-energy's diagonal, and linearises the quasiparticle equation. The weights Z are from the runs without the basis correction.", "The DFT code gives the quasiparticle levels and their correction for the basis, and our own scripts extrapolate them in k-points and interpolate them onto a denser mesh of k-points."]}, "run_times": {"this_property": ["G₀W₀@r²SCAN quasiparticle energies with their ground state, 2 runs (8 atoms, 367 bands, 100 eV screening cutoff): 30 s (16 k-points) and 50 s (50 k-points) on 4 vCPUs (Intel Xeon).", "r²SCAN single point with band energies (8 atoms, 64 k-points, bands at 12 k-points): 17 s on 4 vCPUs (Intel Xeon).", "G₀W₀@r²SCAN quasiparticle energies without the basis correction, with their ground state (8 atoms, 50 k-points, 367 bands, 100 eV screening cutoff): 51 s on 4 vCPUs (Intel Xeon).", "G₀W₀@r²SCAN quasiparticle energies with the basis correction, with their ground state (8 atoms, 50 k-points, 246 bands, 100 eV screening cutoff): 53 s on 4 vCPUs (Intel Xeon).", "r²SCAN+SOC single point with band energies (8 atoms, 64 k-points, with a search for the band edges over many further k-points): 7 s on 16 vCPUs (AMD EPYC).", "Together these used 15 vCPU-minutes."]}}